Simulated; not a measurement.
{"formula": "C18H18N8NiO2", "space_group": "P-1", "property": "magnetic ground state among collinear orders", "method": {"name": "r²SCAN+rVV10", "program": "dft", "known_error": "On insulators without a U in our tests, it told rightly whether a magnet has a net moment or is an antiferromagnet in 124 of 135, missed measured ordered moments by 0.4 μB on average, and gave an order to 9 of 22 that really have none. Its competing phases and elements may have used any of our builds. Put on one zero, their energies agreed within 0.13 meV per atom in nine of ten, but about one magnetic run in fifty ended in another state."}, "notes": ["The moments are spins alone, and a site's is that within a sphere whose radius is about 0.4 of its atom's shortest bond.", "A label such as N3 counts that element's sites, in the structure's order.", "Without a U, the gap in r²SCAN+rVV10 of a compound with moments on an open d shell can be several times too narrow."], "caution": "Some of these results are doubtful; see the notes after them.", "values": {"magnetic_order": "ferromagnetic", "kind_of_order_is_decided_in_this_method": false, "net_moment_μB_per_formula_unit": 2.0, "magnetisation_T": 0.052, "site_moments_μB": {"Ni": 1.65, "N3": 0.04}, "list_of_orders": [{"order": "spins opposed in all of the Ni–Ni pairs at 7.98 Å, none at 8.28 Å and all at 8.53 Å", "energy_meV_per_magnetic_atom": -0.1}, {"order": "spins opposed in all of the Ni–Ni pairs at 7.98 Å, none at 8.28 Å and none at 8.53 Å", "energy_meV_per_magnetic_atom": 0.0}, {"order": "spins opposed in none of the Ni–Ni pairs at 7.98 Å, all at 8.28 Å and none at 8.53 Å", "energy_meV_per_magnetic_atom": 0.0}, {"order": "spins opposed in all of the Ni–Ni pairs at 7.98 Å, all at 8.28 Å and none at 8.53 Å", "energy_meV_per_magnetic_atom": 0.0}, {"order": "parallel spins", "energy_meV_per_magnetic_atom": 0}]}, "structure": {"cell": {"a": 7.985, "b": 8.918, "c": 8.279, "alpha": 105.8, "beta": 105.05, "gamma": 116.96}, "sites": [["Ni", "1a", 0, 0, 0], ["C", "2i", 0.0915, 0.3723, 0.3148], ["C", "2i", 0.1036, 0.9134, 0.3378], ["C", "2i", 0.1125, 0.7157, 0.8555], ["C", "2i", 0.2746, 0.4181, 0.2718], ["C", "2i", 0.3287, 0.923, 0.5841], ["C", "2i", 0.3944, 0.5035, 0.8132], ["C", "2i", 0.3833, 0.3568, 0.6864], ["C", "2i", 0.4265, 0.3162, 0.1059], ["C", "2i", 0.4497, 0.6033, 0.3565], ["O", "2i", 0.1913, 0.9065, 0.9693], ["N", "2i", 0.0375, 0.9649, 0.2381], ["N", "2i", 0.1507, 0.8392, 0.4398], ["N", "2i", 0.2643, 0.2765, 0.1472], ["N", "2i", 0.4811, 0.9803, 0.7152], ["H", "2i", 0.0665, 0.2743, 0.3759], ["H", "2i", 0.1266, 0.5018, 0.4187], ["H", "2i", 0.0892, 0.6362, 0.9376], ["H", "2i", 0.2283, 0.7145, 0.8088], ["H", "2i", 0.2466, 0.2138, 0.6231], ["H", "2i", 0.2686, 0.4782, 0.8527], ["H", "2i", 0.3089, 0.9528, 0.0898], ["H", "2i", 0.4539, 0.7142, 0.4567], ["H", "2i", 0.4076, 0.1978, 0.0015]], "relaxed_in": "r²SCAN+rVV10", "starting_structure": "a measured one from the Crystallography Open Database"}, "ground_state": {"method": "r²SCAN+rVV10", "program": "dft", "energy_above_hull_meV_per_atom": 233}, "notes_on_the_results": {"notes": ["By their coarse meshes of k-points, the list's energies can be several meV off.", "Its volume ends 8% smaller and its cell's c ends 7% shorter than in the measured structure from which it began. The calculation leaves out thermal and zero-point expansion.", "The magnetic order is undecided, since the lowest states are too close to rank with confidence. One of them has opposed spins and no net moment, and the values are for another. The spins lie 8.0 Å or more apart and hardly couple, so they would be paramagnetic at all but the lowest temperatures.", "This is the lowest state found from 13 collinear starts. The list's distances and energies, per Ni, are from rougher runs with fewer k-points, on the structure relaxed from parallel spins. With the full k-points, and relaxed only where that promised a gain, the best other state lies within 0.1 meV per Ni of it. The list leaves out further states, from 0.0 up.", "Removing the spin costs 1.8 eV with no atom moved, so that wasn't relaxed."]}}